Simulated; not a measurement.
{"formula": "NiIr2F9", "space_group": "P321", "property": "relaxed structure and formation energy", "method": {"name": "r²SCAN+U (U = 2.4 eV on Ni)", "program": "Our DFT code, and our DFT code for spin–orbit coupling, in r²SCAN's locally collinear form", "known_error": "On oxides and halides with a U in our tests, it missed measured formation enthalpies by 0.03 eV per atom and volumes by 1% on average. Its competing phases and elements may have used any of our builds. Put on one zero, their energies agreed within 0.13 meV per atom in nine of ten, but about one magnetic run in fifty ended in another state."}, "notes": ["A learned potential took the relaxation's first steps, and DFT finished it. No distortion of lower symmetry was looked for, except any that an order of spins or orbitals brings, so the crystal may be unstable against one.", "The values with spin–orbit coupling rest on a further run, with no atom moved and the spins started along c. All the others leave it out. In our tests on six compounds, our DFT code and VASP differed by 0.01 eV per atom on average in the coupling's effect on the formation energy.", "The hull is built from a list of measured and predicted phases of these elements, in the same method. Most of those were relaxed by a learned potential and then loosely by DFT, which in a few left the potential's cell as it was.", "The energies of the metals with a U, and of O₂, F₂ and Cl₂, each have a shift that is fitted to measured formation enthalpies.", "In our tests on fluorides of Cr and Co, the method favoured the metal's higher valence by about 0.2 eV per metal atom, which bears on the energy above the hull.", "The states at the Fermi level are averaged over about 0.1 eV.", "A label such as F1 counts that element's sites, in the structure's order.", "The formation energy is relative to Ni's fitted energy, fcc Ir and F₂'s fitted energy.", "Our list of phases has no other structure of this formula, so none was compared.", "Its two gaps alone don't show whether spin–orbit coupling has inverted the bands.", "r²SCAN+U can choose the wrong magnetic order, or give one to a crystal that really has none."], "caution": "Some of these results are doubtful; see the notes after them.", "values": {"formation_energy_eV_per_atom": -1.739, "energy_above_hull_meV_per_atom": 56, "band_gap_eV": 0.0, "states_at_fermi_level_per_eV_per_atom": 0.28, "unenhanced_sommerfeld_coefficient_mJ_per_K2_per_mol_of_atoms": 0.67, "density_g_per_cm3": 6.64, "volume_Å3_per_atom": 12.8, "magnetic_order": "ferrimagnetic", "kind_of_order_is_decided_in_this_method": true, "net_moment_μB_per_formula_unit": 1.0, "formation_energy_with_spin_orbit_eV_per_atom": -1.775, "band_gap_with_spin_orbit_eV": 0.1, "dimensions_of_bonding": 3, "is_polar": false, "nearest_neighbours_Å": {"Ir–F": 1.94, "Ni–F": 2.03}, "neighbours": {"Ni": "6 F at 2.03 Å [NiF₆ trigonal prism]", "Ir": "6 F (3 at 1.94 and 3 at 2.00 Å) [IrF₆ octahedron]", "F1": "2 Ir at 2.00 Å (136° apart)", "F2": "1 Ir at 1.94 Å and 1 Ni at 2.03 Å (Ir–F–Ni 142°)"}, "shortest_distances_of_other_pairs_Å": {"Ir–Ir": 3.7, "Ni–Ir": 3.76}, "lowest_mixture_of_other_formulas": [{"formula": "NiIrF6", "space_group": "R-3", "share_of_atoms": 0.667, "formation_energy_eV_per_atom": -1.918, "structure_is_by_analogy": true}, {"formula": "IrF3", "space_group": "R-3c", "share_of_atoms": 0.333, "formation_energy_eV_per_atom": -1.55, "structure_is_from": "the Materials Project"}], "energy_above_that_mixture_meV_per_atom": 56}, "structure": {"cell": {"a": 4.969, "c": 7.185}, "sites": [["Ni", "1a", 0, 0, 0], ["Ir", "2d", "1/3", "2/3", 0.3376], ["F", "3f", 0.6522, 0, 0.5], ["F", "6g", 0.0382, 0.3358, 0.1769]], "relaxed_in": "r²SCAN+U (U = 2.4 eV on Ni)", "before_relaxation": {"source": "a calculated one, made by putting other elements into a structure from the Materials Project or the Crystallography Open Database and relaxing it with the learned potential PET-OMat", "space_group": "P321", "cell": {"a": 5.102, "c": 7.2}, "sites": [["Ni", "1a", 0, 0, 0], ["Ir", "2d", "1/3", "2/3", 0.3387], ["F", "3f", 0.6478, 0, 0.5], ["F", "6g", 0.0437, 0.3344, 0.1785]]}}, "notes_on_the_results": {"notes": ["Through its 6 F, Ni shares corners with 6 Ir. Through its 6 F, Ir shares corners with 3 Ni and 3 Ir (Ir–F–Ir 136°).", "Occupations of the d shells' natural orbitals, out of 1 for each spin, with U = 2.4 eV on Ni: Ni, majority 1.00 × 3, 0.99 × 2 and minority 1.00, 0.99 × 2, 0.09 × 2.", "The electrons with a U may settle in several states, and this is the lowest that a search found in this cell.", "Any gap is under 0.05 eV. Its Fermi level lies about 0.2 eV below a gap of about 1.9 eV, with 1 hole between them for every 12 atoms.", "That build's U acts on slightly different orbitals, and its runs started from the ground state's moments, but not from its filling of the orbitals. The run with the coupling has a gap of 0.10 eV, and the ground state has none without it, where one under 0.05 eV counts as none.", "With spin–orbit coupling, Ir's spin density can point many ways within each atom, and r²SCAN has no unique form for that. The run with it takes the locally collinear form, which follows the spin's direction at each point. The gap and Ir's spin can depend strongly on that choice, and on the code. The projected form, which is our DFT code's default and takes only the spin along one axis, tends to give narrower gaps, and the multicollinear form wider ones. None is known to be the most accurate. We haven't tested this form's energies or densities of states against another code.", "The crystal comes out as a metal with its U, which suits insulators: a U favours moments, and an order of charges or orbitals that would open a gap can be missed."]}, "run_times": {"relaxation_and_ground_state": ["Our DFT code, r²SCAN+U single point, 14 runs (12 atoms): from 8 s (36 k-points, spin-polarised, light settings) to 29 s (144 k-points, spin-polarised, light settings) on 4 vCPUs (AMD EPYC), summing to 4.6 min.", "Our DFT code, r²SCAN+U single point, 17 runs (spin-polarised): from 11 s (24 atoms, 144 k-points, light settings) to 82 s (24 atoms, 400 k-points) on 16 vCPUs (AMD EPYC), summing to 8.5 min.", "Our DFT code, r²SCAN+U search for the lowest filling of the orbitals, 2 runs (12 atoms, 18 k-points, spin-polarised, light settings): 11 to 36 s each on 4 vCPUs (AMD EPYC).", "Our DFT code, r²SCAN+U single point, 4 runs (12 atoms, spin-polarised): from 13 s (36 k-points, light settings) to 45 s (72 k-points) on 4 vCPUs (AMD EPYC), summing to 1.9 min.", "Our DFT code, r²SCAN+U relaxation, 3 runs (spin-polarised): from 26 s (12 atoms, 288 k-points, 7 steps) to 45 s (24 atoms, 60 k-points, 6 steps) on 16 vCPUs (AMD EPYC), summing to 1.8 min.", "Our DFT code, r²SCAN+U single point with band energies, 3 runs (12 atoms, 800 k-points, spin-polarised): from 20 s (bands at 11 k-points) to 39 s (bands at 195 k-points) on 16 vCPUs (AMD EPYC), summing to 85 s.", "Our DFT code, r²SCAN+U single point (12 atoms, 144 k-points, with the density of states on a finer mesh, spin-polarised): 89 s on 4 vCPUs (Intel Xeon).", "Our DFT code, r²SCAN+U+SOC single point (12 atoms, 144 k-points, with the density of states on a finer mesh): 11 min on 4 vCPUs (Intel Xeon).", "Our DFT code, r²SCAN+U+SOC single point with band energies (12 atoms, 144 k-points, bands at 14 k-points, with a search for the band edges over many further k-points): 2.8 min on 4 vCPUs (Intel Xeon).", "Together these used 4.6 vCPU-hours."]}}